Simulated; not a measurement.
{"formula": "Ca2IrAgC", "space_group": "P4/mmm", "property": "Mössbauer parameters", "of": {"nucleus": "193Ir"}, "method": {"name": "r²SCAN", "program": "dft", "known_error": "These runs use's own PAW data, which differ from the ground state's."}, "notes": ["Spin–orbit coupling is left out, which can move the gradients at and beside Ir. In our tests it moved some heavy elements' by next to nothing, and Bi's in Bi₂Se₃ by over half."], "values": {"sites": {"Ir": {"isomer_shift_mm_per_s": 1.71, "quadrupole_splitting_mm_per_s": -13.79, "Vzz_1e21_V_per_m2": -89.4, "asymmetry": 0, "Vzz_axis": "along c (towards a neighbouring C)"}}}, "structure": {"cell": {"a": 5.138, "c": 3.822}, "sites": [["Ca", "2e", 0, 0.5, 0.5], ["Ir", "1a", 0, 0, 0], ["Ag", "1c", 0.5, 0.5, 0], ["C", "1b", 0, 0, 0.5]], "relaxed_in": "r²SCAN", "starting_structure": "a calculated one from the Alexandria database"}, "ground_state": {"method": "r²SCAN", "program": "dft", "energy_above_hull_meV_per_atom": 24, "magnetic_order": "none"}, "notes_on_the_results": {"notes": ["The parameters are for atoms at rest. Velocities are for the γ ray of 73 keV. The splitting has the sign of eQVzz, for the ground level's tabulated quadrupole moment Q of +751 mb (Stone, IAEA, INDC(NDS)-0833, 2021).", "By Löwdin's projections in the DFT code, Ir's d orbitals hold 7.86 electrons, and dxy + dx²−y² − (dxz + dyz)/2 − dz² is +0.77, with z along the axis of Vzz. These counts move charge from anions to cations, so they compare only between sites with like neighbours, and to about 0.03 electron. A positive imbalance makes Vzz more positive, but uneven p orbitals, which aren't counted, often outweigh it.", "The isomer shift is against Ir metal, from the density at the nucleus by a straight line that is fitted to the measured shifts of 7 sites. So few sites make the known error itself unsure, and five of them are complex ions, which we calculated in salts of our own choice."]}, "run_times": {"this_property": ["r²SCAN single point with electric field gradients (5 atoms, 3,840 k-points): 89 s on 4 vCPUs (Intel Xeon).", "r²SCAN single point with electric field gradients on a coarser k-mesh as a check (5 atoms, 1,782 k-points): 42 s on 4 vCPUs (Intel Xeon).", "r²SCAN single point (5 atoms, 882 k-points): 12 s on 4 vCPUs (AMD EPYC).", "Together these used 9.5 vCPU-minutes."]}}